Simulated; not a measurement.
{"formula": "AgSnSbTe3", "space_group": "P2_1/m", "property": "band gap under pressure", "method": {"name": "r²SCAN+rVV10, from cells of slightly less and more volume with the shape and atoms relaxed, at 0 K", "program": "dft", "known_error": "In our tests of r²SCAN on nine mostly stiff crystals without moments, the gap's dE/d ln V was on average 1.0 eV from the measured one and its dE/dP 7 meV per GPa, though a soft crystal's error per GPa can be many times that."}, "notes": ["The slopes leave out spin–orbit coupling, which can change them.", "The remaining notes are on the crystal's structure and ground state.", "r²SCAN+rVV10 puts Cu's and Ag's filled d levels too high, so such a compound's gap is typically 0.6 to 1.1 eV too narrow, and can close."], "caution": "Some of these results are doubtful; see the notes after them.", "values": {"gap_slope_with_pressure_meV_per_GPa": -19.6, "gap_slope_with_log_volume_eV": 0.57, "least_direct_gap_slope_with_log_volume_eV": 3.96, "hydrostatic_bulk_modulus_GPa": 28.9}, "structure": {"cell": {"a": 8.74, "b": 4.293, "c": 9.81, "beta": 101.67}, "sites": [["Ag", "2e", 0.0689, 0.25, 0.0848], ["Sn", "2e", 0.2038, 0.25, 0.7818], ["Sb", "2e", 0.6805, 0.25, 0.6323], ["Te", "2e", 0.0871, 0.25, 0.3733], ["Te", "2e", 0.5782, 0.25, 0.3327], ["Te", "2e", 0.7304, 0.25, 0.9831]], "relaxed_in": "r²SCAN+rVV10", "starting_structure": "a calculated one from the Alexandria database"}, "ground_state": {"method": "r²SCAN+rVV10", "program": "dft", "energy_above_hull_meV_per_atom": 52, "band_gap_eV": 0.37, "band_gap_with_spin_orbit_eV": 0.31, "magnetic_order": "none"}, "notes_on_the_results": {"notes": ["With 1% less and more volume (steps of 0.01 in ln V), and the shape and atoms relaxed, the pressure changes by +0.31 and −0.27 GPa, which is a bulk modulus of 28.9 GPa. Each 1% of volume changes a by 0.75%, b by 0.04% and c by 0.13%, and the angles too.", "The r²SCAN+rVV10 gap changes by −4 meV when squeezed and by +7 meV when stretched, so dE/d ln V is 0.57 eV and dE/dP is −19.6 meV per GPa.", "The least direct gap changes by −38 meV when squeezed and by +41 meV when stretched, so its dE/d ln V is 3.96 eV and its dE/dP is −136.8 meV per GPa.", "Its elastic constants didn't settle whether the structure is mechanically stable, and these results are for it with its symmetry kept.", "A slope of under 1 eV in the volume is within the method's error, so even its sign is unsure."]}, "run_times": {"this_property": ["r²SCAN+rVV10 relaxation in a fixed cell, 7 runs (12 atoms, 120 k-points): from 15 s (6 steps) to 79 s (7 steps) on 16 vCPUs, summing to 5.1 min.", "r²SCAN+rVV10 single point with band energies, 3 runs (12 atoms, 72 k-points, bands at 50 k-points): 20 to 22 s each on 16 vCPUs (Intel Xeon), summing to 64 s.", "Together these used 98 vCPU-minutes."]}}